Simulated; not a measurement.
{"material": "amorphous Zn₀.₆Ba₀.₄O₁ on GaN", "family": "amorphous insulators on GaN and silicon carbide", "design": {"channel": "GaN", "host": "Zn", "guest": "Ba", "share": 0.4, "nitrogen": 0}, "what": "one periodic stack of amorphous Zn₀.₆Ba₀.₄O₁ and GaN(0001), with two interfaces", "formula": "Ba24Ga120Zn36H18N120O69", "method": "Quenched from the melt with the learned potential PET-MAD, and partly relaxed in r²SCAN with the channel's inner planes held. The barriers use this stack's line-up, HSE06 edges for the channel, and dielectric-dependent PBE0 edges for the vibrating glass. The channel is two mirrored halves, whose backs are capped with hydrogen and face each other across a gap.", "check_against_measurements": {"summary": "Barriers for holes were compared with 18 photoemission values from three groups, mostly of simple oxides on GaN. A change of insulator within one group's values was 0.63 eV off, against 1.03 eV for predicting no change, but among the metal oxides alone it was hardly better than predicting no change. Barriers for electrons failed the same check (1.6 eV off, no better than no change), and oxynitrides, the interface's own dipole and the other properties are unchecked.", "properties": {"barrier for holes": {"bar": "missed, with an error in a change of 0.63 eV, where 0.5 was allowed and predicting no change gives 1.03", "least_change_taken_as_resolved": "0.65 eV"}}, "failed": {"barrier for electrons": "an error in a change of 1.63 eV, against a bar of 0.50 and 1.60 for predicting no change"}}, "known_limit": "Against 12 measured cases on GaN and SiC, ten of this method's conduction edges were within about 0.8 eV, as often high as low. MgO's was about 3 eV too low, and that of an oxide of Al and Ti 1.5 eV too high. So a change in the barrier for electrons between insulators was no better than predicting none.", "caveats": ["By our own rule, a cell is partly crystallised if its cations' strongest Bragg peak is over half a perfect crystal's. Glassy ones have 0.15 to 0.4 of it, and some lie between.", "The hybrid's gaps of these glasses can miss those of real films by about 2 eV either way. Silica's is 9.9 eV against a measured 8.9 (Afanas'ev and Stesmans, 2000), and MgO's barriers on GaN are 2.3 eV for holes and 0.1 for electrons, against a measured 1.2 and 2.8 (Supardan and colleagues, 2019)."], "against_photoemission": "This very pair wasn't compared. In the check's ZnO on GaN, the barrier for holes is 0.71 eV below one group's measured value. This design may miss by another amount.", "quench_ps": 13.8, "partly_crystallised": false, "strongest_bragg_peak_of_the_cations": 0.164, "barriers_ev": {"electrons": 0.774, "holes": 0.073}, "r2scan_gap_at_one_k_point_ev": 1.333, "largest_force_left_ev_angstrom": 0.176, "structure_from_learned_potential": {"lattice_angstrom": [[9.567, 5.524, 0.0], [-9.567, 5.524, 0.0], [0.0, 0.0, 52.368]], "sites_fractional": [["Ga", 0.9965, 0.4964, 0.5354], ["Ga", 0.1694, 0.8316, 0.5371], ["Ga", 0.0001, 0.9992, 0.5361], ["Ga", 0.165, 0.332, 0.5361], ["Ga", 0.3311, 0.6627, 0.5362], ["Ga", 0.3316, 0.1641, 0.537], ["Ga", 0.4955, 0.4973, 0.5373], ["Ga", 0.6631, 0.8333, 0.5248], ["Ga", 0.5047, 0.0066, 0.5367], ["Ga", 0.6658, 0.3341, 0.5364], ["Ga", 0.8326, 0.6654, 0.5356], ["Ga", 0.8317, 0.1641, 0.5372], ["N", 0.1665, 0.6657, 0.5237], ["N", 0.3339, 0.9987, 0.5243], ["N", 0.1651, 0.1655, 0.5236], ["N", 0.3329, 0.499, 0.5235], ["N", 0.4953, 0.8336, 0.5231], ["N", 0.4973, 0.3325, 0.5241], ["N", 0.6634, 0.664, 0.5235], ["N", 0.8338, 0.9993, 0.5226], ["N", 0.669, 0.1692, 0.5235], ["N", 0.8314, 0.4999, 0.5231], ["N", 0.0016, 0.8319, 0.5241], ["N", 0.9975, 0.3295, 0.5237], ["Ga", 0.1662, 0.6668, 0.4866], ["Ga", 0.3329, 1.0, 0.4869], ["Ga", 0.1673, 0.1671, 0.4866], ["Ga", 0.3333, 0.4996, 0.4865], ["Ga", 0.4952, 0.8335, 0.4852], ["Ga", 0.4994, 0.3326, 0.4869], ["Ga", 0.6662, 0.6623, 0.4852], ["Ga", 0.8375, 0.0041, 0.4851], ["Ga", 0.6673, 0.1674, 0.4866], ["Ga", 0.8331, 0.4992, 0.4862], ["Ga", 0.0009, 0.8333, 0.4867], ["Ga", 1.0, 0.333, 0.4866], ["N", 0.0, 0.5, 0.474], ["N", 0.1667, 0.8333, 0.474], ["N", 0.0, 0.0, 0.474], ["N", 0.1667, 0.3333, 0.474], ["N", 0.3333, 0.6667, 0.474], ["N", 0.3333, 0.1667, 0.474], ["N", 0.5, 0.5, 0.474], ["N", 0.6667, 0.8333, 0.474], ["N", 0.5, 0.0, 0.474], ["N", 0.6667, 0.3333, 0.474], ["N", 0.8333, 0.6667, 0.474], ["N", 0.8333, 0.1667, 0.474], ["Ga", 0.0, 0.5, 0.4366], ["Ga", 0.1667, 0.8333, 0.4366], ["Ga", 0.0, 0.0, 0.4366], ["Ga", 0.1667, 0.3333, 0.4366], ["Ga", 0.3333, 0.6667, 0.4366], ["Ga", 0.3333, 0.1667, 0.4366], ["Ga", 0.5, 0.5, 0.4366], ["Ga", 0.6667, 0.8333, 0.4366], ["Ga", 0.5, 0.0, 0.4366], ["Ga", 0.6667, 0.3333, 0.4366], ["Ga", 0.8333, 0.6667, 0.4366], ["Ga", 0.8333, 0.1667, 0.4366], ["N", 0.1667, 0.6667, 0.4244], ["N", 0.3333, 1.0, 0.4244], ["N", 0.1667, 0.1667, 0.4244], ["N", 0.3333, 0.5, 0.4244], ["N", 0.5, 0.8333, 0.4244], ["N", 0.5, 0.3333, 0.4244], ["N", 0.6667, 0.6667, 0.4244], ["N", 0.8333, 1.0, 0.4244], ["N", 0.6667, 0.1667, 0.4244], ["N", 0.8333, 0.5, 0.4244], ["N", 0.0, 0.8333, 0.4244], ["N", 1.0, 0.3333, 0.4244], ["Ga", 0.1667, 0.6667, 0.387], ["Ga", 0.3333, 1.0, 0.387], ["Ga", 0.1667, 0.1667, 0.387], ["Ga", 0.3333, 0.5, 0.387], ["Ga", 0.5, 0.8333, 0.387], ["Ga", 0.5, 0.3333, 0.387], ["Ga", 0.6667, 0.6667, 0.387], ["Ga", 0.8333, 1.0, 0.387], ["Ga", 0.6667, 0.1667, 0.387], ["Ga", 0.8333, 0.5, 0.387], ["Ga", 0.0, 0.8333, 0.387], ["Ga", 1.0, 0.3333, 0.387], ["N", 0.0, 0.5, 0.3748], ["N", 0.1667, 0.8333, 0.3748], ["N", 0.0, 0.0, 0.3748], ["N", 0.1667, 0.3333, 0.3748], ["N", 0.3333, 0.6667, 0.3748], ["N", 0.3333, 0.1667, 0.3748], ["N", 0.5, 0.5, 0.3748], ["N", 0.6667, 0.8333, 0.3748], ["N", 0.5, 0.0, 0.3748], ["N", 0.6667, 0.3333, 0.3748], ["N", 0.8333, 0.6667, 0.3748], ["N", 0.8333, 0.1667, 0.3748], ["Ga", 0.0, 0.5, 0.3374], ["Ga", 0.1667, 0.8333, 0.3374], ["Ga", 0.0, 0.0, 0.3374], ["Ga", 0.1667, 0.3333, 0.3374], ["Ga", 0.3333, 0.6667, 0.3374], ["Ga", 0.3333, 0.1667, 0.3374], ["Ga", 0.5, 0.5, 0.3374], ["Ga", 0.6667, 0.8333, 0.3374], ["Ga", 0.5, 0.0, 0.3374], ["Ga", 0.6667, 0.3333, 0.3374], ["Ga", 0.8333, 0.6667, 0.3374], ["Ga", 0.8333, 0.1667, 0.3374], ["N", 0.1667, 0.6667, 0.3252], ["N", 0.3333, 1.0, 0.3252], ["N", 0.1667, 0.1667, 0.3252], ["N", 0.3333, 0.5, 0.3252], ["N", 0.5, 0.8333, 0.3252], ["N", 0.5, 0.3333, 0.3252], ["N", 0.6667, 0.6667, 0.3252], ["N", 0.8333, 1.0, 0.3252], ["N", 0.6667, 0.1667, 0.3252], ["N", 0.8333, 0.5, 0.3252], ["N", 0.0, 0.8333, 0.3252], ["N", 1.0, 0.3333, 0.3252], ["H", 0.3333, 1.0, 0.3057], ["H", 0.1667, 0.1667, 0.3057], ["H", 0.3333, 0.5, 0.3057], ["H", 0.5, 0.8333, 0.3057], ["H", 0.6667, 0.6667, 0.3057], ["H", 0.6667, 0.1667, 0.3057], ["H", 0.8333, 0.5, 0.3057], ["H", 0.0, 0.8333, 0.3057], ["H", 1.0, 0.3333, 0.3057], ["Ga", 0.9985, 0.4982, 0.0065], ["Ga", 0.17, 0.8403, 0.9974], ["Ga", 0.0018, 0.0024, 0.007], ["Ga", 0.1686, 0.3349, 0.9971], ["Ga", 0.3368, 0.6664, 0.0057], ["Ga", 0.3381, 0.1681, 0.9993], ["Ga", 0.5071, 0.5031, 0.9998], ["Ga", 0.6692, 0.8307, 0.9995], ["Ga", 0.5003, 0.0007, 0.9981], ["Ga", 0.6656, 0.3316, 0.9985], ["Ga", 0.8374, 0.6706, 0.999], ["Ga", 0.8315, 0.1635, 0.0002], ["N", 0.1677, 0.6688, 0.011], ["N", 0.335, 0.9999, 0.0119], ["N", 0.1697, 0.1706, 0.0121], ["N", 0.3351, 0.499, 0.0122], ["N", 0.5016, 0.8344, 0.0123], ["N", 0.5026, 0.3337, 0.0124], ["N", 0.6718, 0.668, 0.0129], ["N", 0.8342, 0.0003, 0.0135], ["N", 0.6654, 0.1657, 0.012], ["N", 0.8333, 0.5002, 0.0125], ["N", 0.0049, 0.8358, 0.0124], ["N", 0.0023, 0.3326, 0.012], ["Ga", 0.1673, 0.6689, 0.0505], ["Ga", 0.3343, 0.0006, 0.0489], ["Ga", 0.1695, 0.169, 0.0499], ["Ga", 0.334, 0.4981, 0.0498], ["Ga", 0.5023, 0.8359, 0.0499], ["Ga", 0.5007, 0.3333, 0.0492], ["Ga", 0.6672, 0.6668, 0.0495], ["Ga", 0.8318, 0.9998, 0.0506], ["Ga", 0.6658, 0.1668, 0.049], ["Ga", 0.8305, 0.4994, 0.05], ["Ga", 0.0004, 0.8317, 0.05], ["Ga", 0.0005, 0.3311, 0.0499], ["N", 0.0, 0.5, 0.0618], ["N", 0.1667, 0.8333, 0.0618], ["N", 0.0, 0.0, 0.0618], ["N", 0.1667, 0.3333, 0.0618], ["N", 0.3333, 0.6667, 0.0618], ["N", 0.3333, 0.1667, 0.0618], ["N", 0.5, 0.5, 0.0618], ["N", 0.6667, 0.8333, 0.0618], ["N", 0.5, 0.0, 0.0618], ["N", 0.6667, 0.3333, 0.0618], ["N", 0.8333, 0.6667, 0.0618], ["N", 0.8333, 0.1667, 0.0618], ["Ga", 0.0, 0.5, 0.0992], ["Ga", 0.1667, 0.8333, 0.0992], ["Ga", 0.0, 0.0, 0.0992], ["Ga", 0.1667, 0.3333, 0.0992], ["Ga", 0.3333, 0.6667, 0.0992], ["Ga", 0.3333, 0.1667, 0.0992], ["Ga", 0.5, 0.5, 0.0992], ["Ga", 0.6667, 0.8333, 0.0992], ["Ga", 0.5, 0.0, 0.0992], ["Ga", 0.6667, 0.3333, 0.0992], ["Ga", 0.8333, 0.6667, 0.0992], ["Ga", 0.8333, 0.1667, 0.0992], ["N", 0.1667, 0.6667, 0.1114], ["N", 0.3333, 1.0, 0.1114], ["N", 0.1667, 0.1667, 0.1114], ["N", 0.3333, 0.5, 0.1114], ["N", 0.5, 0.8333, 0.1114], ["N", 0.5, 0.3333, 0.1114], ["N", 0.6667, 0.6667, 0.1114], ["N", 0.8333, 1.0, 0.1114], ["N", 0.6667, 0.1667, 0.1114], ["N", 0.8333, 0.5, 0.1114], ["N", 0.0, 0.8333, 0.1114], ["N", 1.0, 0.3333, 0.1114], ["Ga", 0.1667, 0.6667, 0.1488], ["Ga", 0.3333, 1.0, 0.1488], ["Ga", 0.1667, 0.1667, 0.1488], ["Ga", 0.3333, 0.5, 0.1488], ["Ga", 0.5, 0.8333, 0.1488], ["Ga", 0.5, 0.3333, 0.1488], ["Ga", 0.6667, 0.6667, 0.1488], ["Ga", 0.8333, 1.0, 0.1488], ["Ga", 0.6667, 0.1667, 0.1488], ["Ga", 0.8333, 0.5, 0.1488], ["Ga", 0.0, 0.8333, 0.1488], ["Ga", 1.0, 0.3333, 0.1488], ["N", 0.0, 0.5, 0.161], ["N", 0.1667, 0.8333, 0.161], ["N", 0.0, 0.0, 0.161], ["N", 0.1667, 0.3333, 0.161], ["N", 0.3333, 0.6667, 0.161], ["N", 0.3333, 0.1667, 0.161], ["N", 0.5, 0.5, 0.161], ["N", 0.6667, 0.8333, 0.161], ["N", 0.5, 0.0, 0.161], ["N", 0.6667, 0.3333, 0.161], ["N", 0.8333, 0.6667, 0.161], ["N", 0.8333, 0.1667, 0.161], ["Ga", 0.0, 0.5, 0.1984], ["Ga", 0.1667, 0.8333, 0.1984], ["Ga", 0.0, 0.0, 0.1984], ["Ga", 0.1667, 0.3333, 0.1984], ["Ga", 0.3333, 0.6667, 0.1984], ["Ga", 0.3333, 0.1667, 0.1984], ["Ga", 0.5, 0.5, 0.1984], ["Ga", 0.6667, 0.8333, 0.1984], ["Ga", 0.5, 0.0, 0.1984], ["Ga", 0.6667, 0.3333, 0.1984], ["Ga", 0.8333, 0.6667, 0.1984], ["Ga", 0.8333, 0.1667, 0.1984], ["N", 0.1667, 0.6667, 0.2106], ["N", 0.3333, 1.0, 0.2106], ["N", 0.1667, 0.1667, 0.2106], ["N", 0.3333, 0.5, 0.2106], ["N", 0.5, 0.8333, 0.2106], ["N", 0.5, 0.3333, 0.2106], ["N", 0.6667, 0.6667, 0.2106], ["N", 0.8333, 1.0, 0.2106], ["N", 0.6667, 0.1667, 0.2106], ["N", 0.8333, 0.5, 0.2106], ["N", 0.0, 0.8333, 0.2106], ["N", 1.0, 0.3333, 0.2106], ["H", 0.3333, 1.0, 0.2301], ["H", 0.1667, 0.1667, 0.2301], ["H", 0.3333, 0.5, 0.2301], ["H", 0.5, 0.8333, 0.2301], ["H", 0.6667, 0.6667, 0.2301], ["H", 0.6667, 0.1667, 0.2301], ["H", 0.8333, 0.5, 0.2301], ["H", 0.0, 0.8333, 0.2301], ["H", 1.0, 0.3333, 0.2301], ["Zn", 0.9586, 0.2504, 0.7347], ["O", 0.7606, 0.2461, 0.6215], ["Ba", 0.8928, 0.6678, 0.8442], ["O", 0.9422, 0.0863, 0.6627], ["Zn", 0.3622, 0.6751, 0.6965], ["Zn", 0.1444, 0.988, 0.5849], ["O", 0.9237, 0.7563, 0.6663], ["Zn", 0.8617, 0.9292, 0.8208], ["O", 0.4537, 0.0812, 0.7893], ["Zn", 0.3509, 0.3501, 0.9509], ["O", 0.1776, 0.8486, 0.9629], ["Zn", 0.6897, 0.1888, 0.5864], ["O", 0.6436, 0.1665, 0.6873], ["O", 0.83, 0.1558, 0.966], ["O", 0.861, 0.4057, 0.8315], ["Ba", 0.6701, 0.9658, 0.8698], ["Zn", 0.1624, 0.5092, 0.585], ["O", 0.1021, 0.9829, 0.6218], ["O", 0.5256, 0.0103, 0.5714], ["O", 0.4388, 0.566, 0.8392], ["O", 0.1799, 0.1349, 0.7751], ["O", 0.3495, 0.6186, 0.7326], ["Zn", 0.0687, 0.2122, 0.7785], ["O", 0.709, 0.9833, 0.9146], ["Ba", 0.5214, 0.5446, 0.8911], ["O", 0.6521, 0.5494, 0.8147], ["O", 0.9558, 0.6283, 0.6187], ["O", 0.3379, 0.6655, 0.5715], ["Zn", 0.8195, 0.6726, 0.6315], ["O", 0.2909, 0.3085, 0.6224], ["Ba", 0.124, 0.3885, 0.6678], ["Zn", 0.6361, 0.0186, 0.7086], ["Zn", 0.6737, 0.5047, 0.7821], ["Zn", 0.8189, 0.3256, 0.689], ["O", 0.1706, 0.8295, 0.5737], ["O", 0.3321, 0.2229, 0.8225], ["Ba", 0.5373, 0.2426, 0.914], ["O", 0.8603, 0.6735, 0.9652], ["O", 0.5303, 0.8527, 0.6885], ["Zn", 0.3448, 0.8603, 0.943], ["O", 0.1767, 0.3473, 0.5712], ["O", 0.7551, 0.7573, 0.7307], ["O", 0.99, 0.3165, 0.7702], ["O", 0.9804, 0.1365, 0.8155], ["Ba", 0.4242, 0.5794, 0.6243], ["Zn", 0.6108, 0.7038, 0.8231], ["O", 0.5123, 0.0062, 0.7374], ["O", 0.5006, 0.9873, 0.9634], ["O", 0.6368, 0.5206, 0.6236], ["O", 0.3102, 0.1531, 0.5719], ["O", 0.9193, 0.3861, 0.9215], ["O", 0.6138, 0.1236, 0.8429], ["O", 0.4302, 0.826, 0.6209], ["Zn", 0.7431, 0.5838, 0.7299], ["O", 0.6348, 0.4517, 0.705], ["Ba", 0.9824, 0.8623, 0.7634], ["O", 0.9997, 0.5027, 0.5702], ["O", 0.3288, 0.9907, 0.9137], ["O", 0.1825, 0.6922, 0.6877], ["O", 0.6891, 0.8692, 0.8], ["Zn", 0.9396, 0.087, 0.698], ["O", 0.7662, 0.8286, 0.6305], ["Zn", 0.2691, 0.1432, 0.6352], ["Ba", 0.004, 0.1888, 0.6051], ["Zn", 0.954, 0.9338, 0.647], ["Zn", 0.385, 0.2197, 0.786], ["Zn", 0.3614, 0.969, 0.7615], ["Zn", 0.6654, 0.9909, 0.9486], ["O", 0.1032, 0.2397, 0.7137], ["O", 0.5079, 0.3688, 0.7639], ["Ba", 0.5875, 0.8134, 0.7528], ["Zn", 0.9185, 0.4362, 0.6242], ["Zn", 0.3886, 0.844, 0.5862], ["O", 0.6649, 0.3339, 0.5713], ["O", 0.9144, 0.3844, 0.7197], ["O", 0.6876, 0.3478, 0.9636], ["O", 0.4987, 0.4991, 0.5728], ["O", 0.682, 0.8434, 0.966], ["O", 0.1917, 0.8553, 0.7462], ["O", 0.7267, 0.571, 0.9155], ["O", 0.818, 0.1328, 0.5714], ["O", 0.2668, 0.7029, 0.9219], ["O", 0.3569, 0.0793, 0.6569], ["Ba", 0.7289, 0.142, 0.8013], ["O", 0.0208, 0.8935, 0.8143], ["Ba", 0.0023, 0.6325, 0.9253], ["Zn", 0.14, 0.0937, 0.8145], ["O", 0.7612, 0.8098, 0.8502], ["Ba", 0.6697, 0.7085, 0.6834], ["Ba", 0.1059, 0.588, 0.7432], ["O", 0.8164, 0.661, 0.5709], ["Ba", 0.0766, 0.3933, 0.8308], ["O", 0.3718, 0.3373, 0.9154], ["Ba", 0.6443, 0.0058, 0.6455], ["Ba", 0.6581, 0.2813, 0.7393], ["Ba", 0.5878, 0.326, 0.6557], ["Ba", 0.3608, 0.3974, 0.7251], ["O", 0.8286, 0.5589, 0.7598], ["Zn", 0.687, 0.3209, 0.8473], ["O", 0.1831, 0.3472, 0.9632], ["O", 0.572, 0.3753, 0.864], ["Zn", 0.147, 0.9513, 0.8958], ["O", 0.1273, 0.8128, 0.8743], ["Zn", 0.2174, 0.0235, 0.9438], ["Zn", 0.6577, 0.4831, 0.588], ["O", 0.1157, 0.4669, 0.6211], ["Zn", 0.2899, 0.8062, 0.8917], ["Zn", 0.9839, 0.6587, 0.5826], ["Zn", 0.3306, 0.6212, 0.8605], ["Ba", 0.1003, 0.3075, 0.9145], ["Ba", 0.2038, 0.8086, 0.6348], ["O", 0.4021, 0.8121, 0.8632], ["Zn", 0.8203, 0.3002, 0.9495], ["Ba", 0.3235, 0.9541, 0.7001], ["O", 0.3846, 0.5377, 0.6764], ["O", 0.0802, 0.0205, 0.9203], ["Zn", 0.3338, 0.3247, 0.5853], ["O", 0.3399, 0.1758, 0.9648], ["O", 0.8089, 0.056, 0.7251], ["O", 0.1854, 0.4576, 0.8729], ["Zn", 0.4779, 0.4083, 0.8345], ["Zn", 0.6873, 0.5226, 0.9506], ["Ba", 0.8243, 0.8406, 0.93], ["Zn", 0.9942, 0.6381, 0.6766], ["Ba", 0.3561, 0.9962, 0.8369], ["O", 0.9819, 0.9878, 0.5709], ["O", 0.519, 0.5042, 0.9656], ["O", 0.9054, 0.4536, 0.663], ["Ba", 0.7279, 0.8342, 0.5838]]}, "structure_after_r2scan": {"lattice_angstrom": [[9.567, 5.524, 0.0], [-9.567, 5.524, 0.0], [0.0, 0.0, 52.368]], "sites_fractional": [["Ga", 0.9963, 0.4964, 0.5355], ["Ga", 0.1676, 0.8317, 0.5371], ["Ga", 0.9988, 0.9992, 0.5361], ["Ga", 0.1644, 0.332, 0.5363], ["Ga", 0.3298, 0.6629, 0.5364], ["Ga", 0.3304, 0.1636, 0.5369], ["Ga", 0.4949, 0.4972, 0.537], ["Ga", 0.6635, 0.8337, 0.5259], ["Ga", 0.5028, 0.0064, 0.5367], ["Ga", 0.6651, 0.3337, 0.5366], ["Ga", 0.8324, 0.6657, 0.5353], ["Ga", 0.8316, 0.1638, 0.5373], ["N", 0.1658, 0.6658, 0.5237], ["N", 0.3329, 0.9985, 0.5241], ["N", 0.1645, 0.1657, 0.5236], ["N", 0.3322, 0.4995, 0.5235], ["N", 0.4953, 0.8337, 0.5235], ["N", 0.497, 0.3321, 0.5241], ["N", 0.663, 0.6641, 0.5233], ["N", 0.8332, 0.9996, 0.5225], ["N", 0.6684, 0.1689, 0.5236], ["N", 0.8309, 0.4994, 0.5232], ["N", 0.0005, 0.8324, 0.5238], ["N", 0.9971, 0.3296, 0.5237], ["Ga", 0.1661, 0.6668, 0.4867], ["Ga", 0.3327, 1.0, 0.4869], ["Ga", 0.1671, 0.1672, 0.4867], ["Ga", 0.333, 0.4996, 0.4866], ["Ga", 0.4956, 0.8335, 0.4855], ["Ga", 0.4994, 0.3325, 0.4869], ["Ga", 0.6661, 0.6629, 0.4854], ["Ga", 0.837, 0.0037, 0.4853], ["Ga", 0.6673, 0.1676, 0.4867], ["Ga", 0.833, 0.4991, 0.4864], ["Ga", 0.0009, 0.8335, 0.4867], ["Ga", 0.9999, 0.333, 0.4867], ["N", 0.0, 0.5, 0.474], ["N", 0.1667, 0.8333, 0.474], ["N", 0.0, 0.0, 0.474], ["N", 0.1667, 0.3333, 0.474], ["N", 0.3333, 0.6667, 0.474], ["N", 0.3333, 0.1667, 0.474], ["N", 0.5, 0.5, 0.474], ["N", 0.6667, 0.8333, 0.474], ["N", 0.5, 0.0, 0.474], ["N", 0.6667, 0.3333, 0.474], ["N", 0.8333, 0.6667, 0.474], ["N", 0.8333, 0.1667, 0.474], ["Ga", 0.0, 0.5, 0.4366], ["Ga", 0.1667, 0.8333, 0.4366], ["Ga", 0.0, 0.0, 0.4366], ["Ga", 0.1667, 0.3333, 0.4366], ["Ga", 0.3333, 0.6667, 0.4366], ["Ga", 0.3333, 0.1667, 0.4366], ["Ga", 0.5, 0.5, 0.4366], ["Ga", 0.6667, 0.8333, 0.4366], ["Ga", 0.5, 0.0, 0.4366], ["Ga", 0.6667, 0.3333, 0.4366], ["Ga", 0.8333, 0.6667, 0.4366], ["Ga", 0.8333, 0.1667, 0.4366], ["N", 0.1667, 0.6667, 0.4244], ["N", 0.3333, 1.0, 0.4244], ["N", 0.1667, 0.1667, 0.4244], ["N", 0.3333, 0.5, 0.4244], ["N", 0.5, 0.8333, 0.4244], ["N", 0.5, 0.3333, 0.4244], ["N", 0.6667, 0.6667, 0.4244], ["N", 0.8333, 1.0, 0.4244], ["N", 0.6667, 0.1667, 0.4244], ["N", 0.8333, 0.5, 0.4244], ["N", 0.0, 0.8333, 0.4244], ["N", 1.0, 0.3333, 0.4244], ["Ga", 0.1667, 0.6667, 0.387], ["Ga", 0.3333, 1.0, 0.387], ["Ga", 0.1667, 0.1667, 0.387], ["Ga", 0.3333, 0.5, 0.387], ["Ga", 0.5, 0.8333, 0.387], ["Ga", 0.5, 0.3333, 0.387], ["Ga", 0.6667, 0.6667, 0.387], ["Ga", 0.8333, 1.0, 0.387], ["Ga", 0.6667, 0.1667, 0.387], ["Ga", 0.8333, 0.5, 0.387], ["Ga", 0.0, 0.8333, 0.387], ["Ga", 1.0, 0.3333, 0.387], ["N", 0.0, 0.5, 0.3748], ["N", 0.1667, 0.8333, 0.3748], ["N", 0.0, 0.0, 0.3748], ["N", 0.1667, 0.3333, 0.3748], ["N", 0.3333, 0.6667, 0.3748], ["N", 0.3333, 0.1667, 0.3748], ["N", 0.5, 0.5, 0.3748], ["N", 0.6667, 0.8333, 0.3748], ["N", 0.5, 0.0, 0.3748], ["N", 0.6667, 0.3333, 0.3748], ["N", 0.8333, 0.6667, 0.3748], ["N", 0.8333, 0.1667, 0.3748], ["Ga", 0.0, 0.5, 0.3374], ["Ga", 0.1667, 0.8333, 0.3374], ["Ga", 0.0, 0.0, 0.3374], ["Ga", 0.1667, 0.3333, 0.3374], ["Ga", 0.3333, 0.6667, 0.3374], ["Ga", 0.3333, 0.1667, 0.3374], ["Ga", 0.5, 0.5, 0.3374], ["Ga", 0.6667, 0.8333, 0.3374], ["Ga", 0.5, 0.0, 0.3374], ["Ga", 0.6667, 0.3333, 0.3374], ["Ga", 0.8333, 0.6667, 0.3374], ["Ga", 0.8333, 0.1667, 0.3374], ["N", 0.1667, 0.6667, 0.3252], ["N", 0.3333, 1.0, 0.3252], ["N", 0.1667, 0.1667, 0.3252], ["N", 0.3333, 0.5, 0.3252], ["N", 0.5, 0.8333, 0.3252], ["N", 0.5, 0.3333, 0.3252], ["N", 0.6667, 0.6667, 0.3252], ["N", 0.8333, 1.0, 0.3252], ["N", 0.6667, 0.1667, 0.3252], ["N", 0.8333, 0.5, 0.3252], ["N", 0.0, 0.8333, 0.3252], ["N", 1.0, 0.3333, 0.3252], ["H", 0.3333, 1.0, 0.3057], ["H", 0.1667, 0.1667, 0.3057], ["H", 0.3333, 0.5, 0.3057], ["H", 0.5, 0.8333, 0.3057], ["H", 0.6667, 0.6667, 0.3057], ["H", 0.6667, 0.1667, 0.3057], ["H", 0.8333, 0.5, 0.3057], ["H", 0.0, 0.8333, 0.3057], ["H", 1.0, 0.3333, 0.3057], ["Ga", 0.9983, 0.4994, 0.0054], ["Ga", 0.17, 0.843, 0.9967], ["Ga", 0.0013, 0.0027, 0.0064], ["Ga", 0.1678, 0.3363, 0.9974], ["Ga", 0.3374, 0.6668, 0.0053], ["Ga", 0.3391, 0.1702, 0.9991], ["Ga", 0.5083, 0.5038, 0.9998], ["Ga", 0.6711, 0.8303, 0.0], ["Ga", 0.4998, 0.9987, 0.9977], ["Ga", 0.6667, 0.3314, 0.9981], ["Ga", 0.8377, 0.6692, 0.9988], ["Ga", 0.8299, 0.1625, 0.9982], ["N", 0.1683, 0.6705, 0.0106], ["N", 0.336, 0.0013, 0.0116], ["N", 0.1695, 0.1712, 0.012], ["N", 0.3358, 0.4995, 0.0123], ["N", 0.5031, 0.834, 0.0123], ["N", 0.5043, 0.3348, 0.0124], ["N", 0.6729, 0.6673, 0.0132], ["N", 0.8349, 0.0028, 0.0132], ["N", 0.6655, 0.1647, 0.0114], ["N", 0.833, 0.4995, 0.0126], ["N", 0.0046, 0.8361, 0.0123], ["N", 0.9994, 0.332, 0.0114], ["Ga", 0.1671, 0.6689, 0.05], ["Ga", 0.3345, 0.0008, 0.0486], ["Ga", 0.1693, 0.169, 0.0496], ["Ga", 0.3342, 0.4984, 0.0497], ["Ga", 0.5023, 0.8359, 0.0497], ["Ga", 0.5011, 0.3334, 0.0491], ["Ga", 0.6674, 0.6665, 0.0495], ["Ga", 0.832, 0.0005, 0.0502], ["Ga", 0.666, 0.1667, 0.0485], ["Ga", 0.8305, 0.4993, 0.0498], ["Ga", 0.0003, 0.8318, 0.0497], ["Ga", 0.9996, 0.3308, 0.0494], ["N", 0.0, 0.5, 0.0618], ["N", 0.1667, 0.8333, 0.0618], ["N", 0.0, 0.0, 0.0618], ["N", 0.1667, 0.3333, 0.0618], ["N", 0.3333, 0.6667, 0.0618], ["N", 0.3333, 0.1667, 0.0618], ["N", 0.5, 0.5, 0.0618], ["N", 0.6667, 0.8333, 0.0618], ["N", 0.5, 0.0, 0.0618], ["N", 0.6667, 0.3333, 0.0618], ["N", 0.8333, 0.6667, 0.0618], ["N", 0.8333, 0.1667, 0.0618], ["Ga", 0.0, 0.5, 0.0992], ["Ga", 0.1667, 0.8333, 0.0992], ["Ga", 0.0, 0.0, 0.0992], ["Ga", 0.1667, 0.3333, 0.0992], ["Ga", 0.3333, 0.6667, 0.0992], ["Ga", 0.3333, 0.1667, 0.0992], ["Ga", 0.5, 0.5, 0.0992], ["Ga", 0.6667, 0.8333, 0.0992], ["Ga", 0.5, 0.0, 0.0992], ["Ga", 0.6667, 0.3333, 0.0992], ["Ga", 0.8333, 0.6667, 0.0992], ["Ga", 0.8333, 0.1667, 0.0992], ["N", 0.1667, 0.6667, 0.1114], ["N", 0.3333, 1.0, 0.1114], ["N", 0.1667, 0.1667, 0.1114], ["N", 0.3333, 0.5, 0.1114], ["N", 0.5, 0.8333, 0.1114], ["N", 0.5, 0.3333, 0.1114], ["N", 0.6667, 0.6667, 0.1114], ["N", 0.8333, 1.0, 0.1114], ["N", 0.6667, 0.1667, 0.1114], ["N", 0.8333, 0.5, 0.1114], ["N", 0.0, 0.8333, 0.1114], ["N", 1.0, 0.3333, 0.1114], ["Ga", 0.1667, 0.6667, 0.1488], ["Ga", 0.3333, 1.0, 0.1488], ["Ga", 0.1667, 0.1667, 0.1488], ["Ga", 0.3333, 0.5, 0.1488], ["Ga", 0.5, 0.8333, 0.1488], ["Ga", 0.5, 0.3333, 0.1488], ["Ga", 0.6667, 0.6667, 0.1488], ["Ga", 0.8333, 1.0, 0.1488], ["Ga", 0.6667, 0.1667, 0.1488], ["Ga", 0.8333, 0.5, 0.1488], ["Ga", 0.0, 0.8333, 0.1488], ["Ga", 1.0, 0.3333, 0.1488], ["N", 0.0, 0.5, 0.161], ["N", 0.1667, 0.8333, 0.161], ["N", 0.0, 0.0, 0.161], ["N", 0.1667, 0.3333, 0.161], ["N", 0.3333, 0.6667, 0.161], ["N", 0.3333, 0.1667, 0.161], ["N", 0.5, 0.5, 0.161], ["N", 0.6667, 0.8333, 0.161], ["N", 0.5, 0.0, 0.161], ["N", 0.6667, 0.3333, 0.161], ["N", 0.8333, 0.6667, 0.161], ["N", 0.8333, 0.1667, 0.161], ["Ga", 0.0, 0.5, 0.1984], ["Ga", 0.1667, 0.8333, 0.1984], ["Ga", 0.0, 0.0, 0.1984], ["Ga", 0.1667, 0.3333, 0.1984], ["Ga", 0.3333, 0.6667, 0.1984], ["Ga", 0.3333, 0.1667, 0.1984], ["Ga", 0.5, 0.5, 0.1984], ["Ga", 0.6667, 0.8333, 0.1984], ["Ga", 0.5, 0.0, 0.1984], ["Ga", 0.6667, 0.3333, 0.1984], ["Ga", 0.8333, 0.6667, 0.1984], ["Ga", 0.8333, 0.1667, 0.1984], ["N", 0.1667, 0.6667, 0.2106], ["N", 0.3333, 1.0, 0.2106], ["N", 0.1667, 0.1667, 0.2106], ["N", 0.3333, 0.5, 0.2106], ["N", 0.5, 0.8333, 0.2106], ["N", 0.5, 0.3333, 0.2106], ["N", 0.6667, 0.6667, 0.2106], ["N", 0.8333, 1.0, 0.2106], ["N", 0.6667, 0.1667, 0.2106], ["N", 0.8333, 0.5, 0.2106], ["N", 0.0, 0.8333, 0.2106], ["N", 1.0, 0.3333, 0.2106], ["H", 0.3333, 1.0, 0.2301], ["H", 0.1667, 0.1667, 0.2301], ["H", 0.3333, 0.5, 0.2301], ["H", 0.5, 0.8333, 0.2301], ["H", 0.6667, 0.6667, 0.2301], ["H", 0.6667, 0.1667, 0.2301], ["H", 0.8333, 0.5, 0.2301], ["H", 0.0, 0.8333, 0.2301], ["H", 1.0, 0.3333, 0.2301], ["Zn", 0.9528, 0.2699, 0.7319], ["O", 0.7615, 0.2413, 0.6214], ["Ba", 0.9154, 0.7253, 0.8413], ["O", 0.9378, 0.0872, 0.662], ["Zn", 0.358, 0.6811, 0.6975], ["Zn", 0.1407, 0.9876, 0.5848], ["O", 0.9196, 0.7579, 0.6665], ["Zn", 0.8613, 0.9551, 0.8166], ["O", 0.4508, 0.1234, 0.7894], ["Zn", 0.3479, 0.3601, 0.9513], ["O", 0.1776, 0.8626, 0.9624], ["Zn", 0.6922, 0.1875, 0.5863], ["O", 0.6329, 0.1757, 0.69], ["O", 0.8187, 0.1445, 0.9637], ["O", 0.8804, 0.4863, 0.8389], ["Ba", 0.6526, 0.9717, 0.8705], ["Zn", 0.1616, 0.5096, 0.5857], ["O", 0.0922, 0.9807, 0.6214], ["O", 0.5223, 0.0136, 0.5713], ["O", 0.4629, 0.6023, 0.8498], ["O", 0.192, 0.2043, 0.771], ["O", 0.3274, 0.6172, 0.7334], ["Zn", 0.0574, 0.2548, 0.7774], ["O", 0.6622, 0.8988, 0.9146], ["Ba", 0.5024, 0.6107, 0.9024], ["O", 0.645, 0.5662, 0.8182], ["O", 0.9548, 0.6285, 0.6184], ["O", 0.3358, 0.6663, 0.5716], ["Zn", 0.8174, 0.6658, 0.6332], ["O", 0.293, 0.304, 0.6214], ["Ba", 0.0999, 0.4084, 0.6728], ["Zn", 0.6461, 0.0413, 0.712], ["Zn", 0.6869, 0.5454, 0.7851], ["Zn", 0.7787, 0.3715, 0.6927], ["O", 0.1612, 0.829, 0.5729], ["O", 0.3235, 0.2642, 0.8209], ["Ba", 0.533, 0.2815, 0.9079], ["O", 0.8626, 0.6651, 0.9652], ["O", 0.5308, 0.864, 0.6934], ["Zn", 0.3343, 0.8629, 0.9419], ["O", 0.1762, 0.3486, 0.5712], ["O", 0.7546, 0.7682, 0.7288], ["O", 0.9431, 0.3229, 0.7676], ["O", 0.9725, 0.1607, 0.8109], ["Ba", 0.4159, 0.5696, 0.6277], ["Zn", 0.6147, 0.7254, 0.8266], ["O", 0.541, 0.028, 0.7447], ["O", 0.4946, 0.9693, 0.9634], ["O", 0.6352, 0.5195, 0.6231], ["O", 0.308, 0.1526, 0.5716], ["O", 0.8638, 0.3327, 0.9131], ["O", 0.6671, 0.166, 0.8397], ["O", 0.4465, 0.8272, 0.6223], ["Zn", 0.7532, 0.6006, 0.7321], ["O", 0.6719, 0.4631, 0.7062], ["Ba", 0.9961, 0.916, 0.7576], ["O", 0.9992, 0.5017, 0.5702], ["O", 0.3299, 0.0074, 0.9127], ["O", 0.1865, 0.7028, 0.6843], ["O", 0.6749, 0.8673, 0.7985], ["Zn", 0.9387, 0.0911, 0.6973], ["O", 0.7571, 0.822, 0.6329], ["Zn", 0.2582, 0.1369, 0.6357], ["Ba", 0.0062, 0.1916, 0.6064], ["Zn", 0.9491, 0.9303, 0.648], ["Zn", 0.3918, 0.2709, 0.7858], ["Zn", 0.3698, 0.0007, 0.7619], ["Zn", 0.6517, 0.9618, 0.9475], ["O", 0.0968, 0.253, 0.7123], ["O", 0.5276, 0.4138, 0.7639], ["Ba", 0.572, 0.8026, 0.7512], ["Zn", 0.919, 0.4378, 0.6249], ["Zn", 0.4154, 0.8444, 0.5877], ["O", 0.6639, 0.3324, 0.5715], ["O", 0.9261, 0.4158, 0.717], ["O", 0.6882, 0.346, 0.9633], ["O", 0.4992, 0.4995, 0.5722], ["O", 0.6974, 0.8395, 0.9668], ["O", 0.2054, 0.8912, 0.7443], ["O", 0.7105, 0.5657, 0.9152], ["O", 0.8178, 0.1307, 0.5714], ["O", 0.2607, 0.7101, 0.9196], ["O", 0.3498, 0.0678, 0.6551], ["Ba", 0.7062, 0.1134, 0.7949], ["O", 0.0238, 0.9316, 0.8074], ["Ba", 0.9836, 0.5929, 0.9137], ["Zn", 0.1414, 0.1304, 0.81], ["O", 0.7774, 0.8626, 0.8485], ["Ba", 0.6634, 0.6969, 0.6837], ["Ba", 0.0946, 0.6082, 0.7461], ["O", 0.8149, 0.6596, 0.5704], ["Ba", 0.9935, 0.3518, 0.8428], ["O", 0.3605, 0.3656, 0.9153], ["Ba", 0.6567, 0.003, 0.6494], ["Ba", 0.6763, 0.307, 0.746], ["Ba", 0.5878, 0.2992, 0.6467], ["Ba", 0.3446, 0.3976, 0.7274], ["O", 0.8429, 0.5961, 0.7631], ["Zn", 0.6983, 0.3561, 0.8457], ["O", 0.1791, 0.3586, 0.9636], ["O", 0.53, 0.3254, 0.8603], ["Zn", 0.1436, 0.9675, 0.8972], ["O", 0.0978, 0.8106, 0.8789], ["Zn", 0.2262, 0.0378, 0.9434], ["Zn", 0.6579, 0.485, 0.5875], ["O", 0.1146, 0.4677, 0.6219], ["Zn", 0.2838, 0.8271, 0.8906], ["Zn", 0.9832, 0.6587, 0.5825], ["Zn", 0.3123, 0.6362, 0.8604], ["Ba", 0.0979, 0.3007, 0.9152], ["Ba", 0.2079, 0.8112, 0.6333], ["O", 0.3842, 0.8334, 0.8603], ["Zn", 0.7916, 0.275, 0.945], ["Ba", 0.3466, 0.9673, 0.6992], ["O", 0.3782, 0.5429, 0.6778], ["O", 0.0887, 0.0517, 0.9212], ["Zn", 0.3351, 0.3264, 0.585], ["O", 0.3408, 0.1889, 0.965], ["O", 0.8191, 0.0665, 0.7256], ["O", 0.1691, 0.4779, 0.8756], ["Zn", 0.4698, 0.4332, 0.839], ["Zn", 0.6875, 0.5194, 0.9508], ["Ba", 0.8454, 0.8377, 0.9314], ["Zn", 0.9944, 0.643, 0.6766], ["Ba", 0.3932, 0.0756, 0.8377], ["O", 0.9789, 0.9883, 0.5707], ["O", 0.5198, 0.5102, 0.9656], ["O", 0.8839, 0.4588, 0.6624], ["Ba", 0.7308, 0.8288, 0.5864]]}, "definitions": "The barrier for holes is the channel's valence edge less the insulator's, and that for electrons is the insulator's conduction edge less the channel's. By our own rule, the glass's valence edge passes over one filled level for every 20 anions, which in oxides usually puts it 0.2 to 0.7 eV under the highest, and with nitrogen can put it further. Its conduction edge passes over up to as many empty levels that are spread over fewer than ten atoms.", "run_times": ["r²SCAN and HSE06 on the channel's crystal (4 atoms): 11 s on 16 vCPUs (Intel Xeon).", "melt, quench and vibrations of the glass with PET-MAD, 6 runs (114 atoms): 1,185 to 1,468 s each on 4 vCPUs (AMD EPYC, Intel Xeon).", "r²SCAN relaxation of the glass in the DFT code, 6 runs (114 atoms): 325 to 1,140 s each on 16 vCPUs (Intel Xeon).", "levels of the glass in the DFT code, once with HSE06 and twice with dielectric-dependent PBE0, 6 runs (114 atoms): 638 to 1,813 s each on 16 vCPUs (Intel Xeon).", "melt and quench of the insulator on the channel with PET-MAD, 10 runs (297 atoms): 669 to 1,508 s each on 16 vCPUs (AMD EPYC, Intel Xeon).", "r²SCAN relaxation of the stack in the DFT code, 10 runs (387 atoms): 534 to 1,315 s each on 16 vCPUs (Intel Xeon)."]}